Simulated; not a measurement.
{"formula": "Cs3Pb2US6", "space_group": "C2/m", "property": "relaxed structure and formation energy", "method": {"name": "r²SCAN+rVV10", "program": "dft", "known_error": "On compounds of Pa to Cm in our tests, with or without rVV10, it missed over 50 measured formation enthalpies by 0.07 to 0.08 eV per atom and 147 volumes by 2.2% on average. Its competing phases and elements may have used any of our builds. Put on one zero, their energies agreed within 0.13 meV per atom in nine of ten, but about one magnetic run in fifty ended in another state."}, "notes": ["A learned potential took the relaxation's first steps, and DFT finished it. No distortion of lower symmetry was looked for, except any that an order of spins or orbitals brings, so the crystal may be unstable against one.", "The values with spin–orbit coupling rest on a further run, with no atom moved and the spins started along c. All the others leave it out. With Pa to Cm we haven't tested the coupling's effect on the formation energy against measurement, and it can differ much between functionals and between programs.", "The hull is built from a list of measured and predicted phases of these elements, in the same method. Most of those were relaxed by a learned potential and then loosely by DFT, which in a few left the potential's cell as it was.", "In our tests the cohesive energies of Th to Cm missed by up to 1 eV per atom.", "Without spin–orbit coupling, which lowers free atoms of Tl, Pb, Bi and Po, the cohesive energy is too high.", "A label such as Cs1 counts that element's sites, in the structure's order.", "The formation energy is relative to bcc Cs, fcc Pb, α-U and orthorhombic S₈.", "Our list of phases has no other structure of this formula, so none was compared.", "A partly filled 5f shell has several states in r²SCAN, and a calculation can end in one that is up to 0.1 eV per atom above the lowest, with another gap and another ranking of the magnetic orders.", "The moments on uranium are the spins alone, without the orbital moment, which opposes the spin and is usually as large or larger. The real moments on uranium, and their order, may be quite different, or they may vanish.", "Uranium has no stable isotope, so this crystal is radioactive.", "With spin–orbit coupling a gap in r²SCAN+rVV10 is usually too narrow, so it needn't be nearer the real one than the gap without.", "r²SCAN+rVV10 can choose the wrong magnetic order, or give one to a crystal that really has none."], "caution": "Some of these results are doubtful; see the notes after them.", "structure": {"cell": {"a": 7.366, "b": 12.687, "c": 8.241, "beta": 106.97}, "sites": [["Cs", "2a", 0, 0, 0], ["Cs", "4g", 0, 0.3207, 0], ["Pb", "4h", 0, 0.1653, 0.5], ["U", "2d", 0, 0.5, 0.5], ["S", "4i", 0.2665, 0, 0.6925], ["S", "8j", 0.2112, 0.35, 0.6857]], "relaxed_in": "r²SCAN+rVV10", "before_relaxation": {"source": "a calculated one from the Alexandria database", "space_group": "C2/m", "cell": {"a": 7.46, "b": 12.879, "c": 8.309, "beta": 107.22}, "sites": [["Cs", "2a", 0, 0, 0], ["Cs", "4g", 0, 0.3237, 0], ["Pb", "4h", 0, 0.1657, 0.5], ["U", "2d", 0, 0.5, 0.5], ["S", "4i", 0.2673, 0, 0.6892], ["S", "8j", 0.2101, 0.3512, 0.6848]]}}, "values": {"formation_energy_eV_per_atom": -1.347, "energy_above_hull_meV_per_atom": 0, "cohesive_energy_eV_per_atom": 4.1, "band_gap_eV": 1.48, "gap_is_direct": true, "least_direct_gap_eV": 1.48, "density_g_per_cm3": 5.61, "volume_Å3_per_atom": 30.69, "magnetic_order": "ferromagnetic", "kind_of_order_is_decided_in_this_method": false, "net_moment_μB_per_formula_unit": 1.0, "formation_energy_with_spin_orbit_eV_per_atom": -1.313, "band_gap_with_spin_orbit_eV": 1.24, "dimensions_of_bonding": 3, "is_polar": false, "nearest_neighbours_Å": {"U–S": 2.64, "Pb–S": 2.97, "Cs–S": 3.41}, "neighbours": {"Cs1": "6 S (4 at 3.41 and 2 at 3.63 Å)", "Cs2": "6 S (2 at 3.41, 2 at 3.47 and 2 at 3.57 Å)", "Pb": "6 S (2 at 2.97, 2 at 2.98 and 2 at 2.99 Å) [PbS₆ octahedron, angles 76 to 98°]", "U": "6 S (4 at 2.64 and 2 at 2.66 Å) [US₆ octahedron]", "S1": "1 U at 2.66 Å, 2 Pb at 2.99 Å and 3 Cs (2 at 3.47 and 1 at 3.63 Å)", "S2": "1 U at 2.64 Å, 2 Pb at 2.97 and 2.98 Å and 3 Cs (2 at 3.41 and 1 at 3.57 Å)"}, "lowest_mixture_of_other_formulas": [{"formula": "Cs3US4", "space_group": "P2/c", "share_of_atoms": 0.667, "formation_energy_eV_per_atom": -1.606, "structure_is_by_analogy": true}, {"formula": "PbS", "space_group": "Fm-3m", "share_of_atoms": 0.333, "formation_energy_eV_per_atom": -0.671, "structure_is_from": "the Materials Project"}], "energy_above_that_mixture_meV_per_atom": -53}, "notes_on_the_results": {"notes": ["Another state ties with parallel spins, which are shown by convention.", "Through its 6 S, Pb shares edges with 3 Pb and 3 U. Through its 6 S, U shares edges with 6 Pb. That count leaves out Cs.", "The relaxed crystal is itself among the listed phases, one from Alexandria.", "The magnetic order is undecided, since the lowest states are too close to rank with confidence. The spins lie 7.3 Å or more apart and hardly couple, so they would be paramagnetic at all but the lowest temperatures.", "The gap depends on the order: in r²SCAN+rVV10 and on the same k-points, another state, with opposed spins and no net moment, has a gap that is 0.09 eV wider.", "The band gap is direct, at the zone-boundary point k = (0, 0, 0.5). Both edges of the gap belong to the majority spin. The valence bands are as high at the zone-boundary point k = (0, 1, 0), to within 0.01 eV. r²SCAN puts the filled 5f levels of uranium too high and the empty ones too low, so the real gap may be much wider than r²SCAN's. Here k is in the reciprocal axes of the conventional cell."]}, "run_times": {"relaxation_and_ground_state": ["The learned potential PET-OMat, first guess at the structure, which DFT may not use (12 atoms): 6 s on 4 vCPUs (AMD EPYC).", "r²SCAN+rVV10 single point, 7 runs (12 atoms): from 5 s (3×3×3 k-mesh, light settings) to 14 s (3×3×3 k-mesh, spin-polarised) on 4 vCPUs (AMD EPYC), summing to 65 s.", "r²SCAN+rVV10 single point, 5 runs (24 atoms, spin-polarised, light settings): from 8 s (12 k-points) to 15 s (18 k-points) on 16 vCPUs (Intel Xeon), summing to 57 s.", "r²SCAN+rVV10 relaxation, 4 runs (spin-polarised): from 69 s (12 atoms, 144 k-points, 2 steps) to 2.7 min (24 atoms, 72 k-points, 2 steps) on 16 vCPUs (Intel Xeon), summing to 6.5 min.", "r²SCAN+rVV10 single point with band energies, 3 runs (12 atoms, spin-polarised): from 9 s (3×3×3 k-mesh, bands at 14 k-points) to 51 s (144 k-points, bands at 76 k-points) on 16 vCPUs (Intel Xeon), summing to 81 s.", "r²SCAN+rVV10+SOC single point with band energies, 2 runs (12 atoms, 3×3×3 k-mesh): 19 s (with a search for the band edges over many further k-points) and 31 s (bands at 14 k-points) on 16 vCPUs (Intel Xeon).", "Together these used 2.6 vCPU-hours."]}}